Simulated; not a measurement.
{"formula": "SrGa4O7", "space_group": "Pmn2_1", "property": "piezoelectric response", "method": {"name": "r²SCAN, from the Berry phases and stresses of strained cells, the Born charges and the vibrations at Γ, at 0 K", "program": "dft", "known_error": "In our tests of r²SCAN on three crystals like wurtzite, d₃₃ was 2 to 20% from the measured one, and a soft crystal's coefficients, or those whose electrons' and atoms' parts largely cancel, can be much further off."}, "notes": ["The coefficients are the independent ones of one domain, in Voigt's notation, with x along a and y in the plane of a and b. e is for a held strain, and d for a free crystal. Both change sign in the inverted crystal.", "The remaining notes are on the crystal's structure and ground state.", "The gap in r²SCAN is typically 20 to 30% too narrow, by our tests."], "structure": {"cell": {"a": 13.11, "b": 5.213, "c": 4.961}, "sites": [["Sr", "2a", 0, 0.1319, 0], ["Ga", "4b", 0.1172, 0.6696, 0.4585], ["Ga", "4b", 0.2486, 0.1816, 0.4442], ["O", "2a", 0, 0.8133, 0.3396], ["O", "4b", 0.1253, 0.7394, 0.8201], ["O", "4b", 0.1277, 0.3323, 0.3628], ["O", "4b", 0.2316, 0.8429, 0.317]], "relaxed_in": "r²SCAN", "starting_structure": "a calculated one from the Alexandria database"}, "values": {"largest_longitudinal_e_C_per_m2": 2.05, "largest_longitudinal_d_pC_per_N": 30.8, "largest_shear_d_pC_per_N": 24.5, "size_of_hydrostatic_d_pC_per_N": 24.7, "largest_longitudinal_g_mV_m_per_N": 184, "largest_thickness_coupling_k2_percent": 36.4, "largest_shear_thickness_coupling_k2_percent": 11.0, "largest_clamped_film_e31f_C_per_m2": 0.53, "largest_harvesting_figure_GPa": 2.5, "e_C_per_m2": {"e15": 0.27, "e24": 0.43, "e31": 0.2, "e32": 0.12, "e33": 2.05}, "d_pC_per_N": {"d15": 9.1, "d24": 16.9, "d31": -2.9, "d32": -3.2, "d33": 30.8}, "elastic_constants_GPa": {"C11": 88.0, "C12": 23.7, "C13": 17.2, "C22": 71.3, "C23": 13.4, "C33": 69.4, "C44": 25.6, "C55": 30.1, "C66": 15.1}}, "ground_state": {"method": "r²SCAN", "program": "dft", "energy_above_hull_meV_per_atom": 67, "magnetic_order": "none"}, "notes_on_the_results": {"notes": ["The longitudinal e is largest in size along c, at +2.05 C/m². Of that, −0.38 comes from the electrons with the atoms held, and +2.43 from the atoms' shifts.", "A plate's most nearly longitudinal thickness vibration has a coupling k² of up to 36.4%, with the plate's normal along c. Along it, the static permittivity with the cell held is 11.9, and the stiffness against stretching is 69 GPa. A shear thickness vibration's k² is up to 11.0%, with the normal along (x, y, z) = (0.73, 0.00, 0.68). Its motion is along (x, y, z) = (−0.69, 0.00, 0.72), with an e of 0.62 C/m² in size and a stiffness at zero field of 31.0 GPa. The static permittivity along that normal is 11.3.", "In a film that its substrate holds in the plane, the transverse coefficient e₃₁,f, which is the charge on its faces for a stretch in the plane, is up to 0.53 C/m² in size, with the film's normal along (x, y, z) = (0.83, 0.00, 0.56). With that normal, e₃₁,f is +0.53 C/m² for a stretch along (x, y, z) = (−0.56, 0.00, 0.83), against −0.02 for one across that. Of the +0.53, −0.28 comes from the electrons with the atoms held, and +0.81 from the atoms' shifts. The harvesting figure e₃₁,f²/ε is up to 2.5 GPa, with the normal along (x, y, z) = (0.85, 0.00, 0.53), where the film's relative permittivity is 12.8.", "In size, the largest longitudinal d is 30.8 pC/N, along c. The largest voltage coefficient g of a plate with electrodes on its faces, which is d over the free crystal's permittivity, both along its normal, is 184 mV m/N, along c. The largest shear coefficient of any cut is 24.5 pC/N in size, with the field along (x, y, z) = (0.63, 0.00, 0.78), and the shear in a plane that contains the field. The hydrostatic coefficient, which is the polarisation that an equal pressure on all sides gives, is 24.7 pC/N in size. For a field along the polar axis, in whichever sense gives the larger result, the least of the three principal strain coefficients is −3.2 pC/N.", "The remaining notes are on the crystal's structure and ground state.", "Another structure of this formula, a measured one (COD 2002229) in space group C2/c, lies 63 meV per atom below the crystal."]}, "run_times": {"this_property": ["r²SCAN DFPT Γ-point phonons, permittivity and Born charges with their ground state (24 atoms, 32 k-points, further k-points of its own for the field's response): 85 s on 16 vCPUs (AMD EPYC).", "r²SCAN single point with Berry-phase polarisation, 7 runs (24 atoms, 50 k-points): 21 to 29 s each on 4 vCPUs (AMD EPYC), summing to 2.8 min.", "Together these used 34 vCPU-minutes."]}}